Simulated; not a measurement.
{"formula": "NdGaO3", "space_group": "Pnma", "property": "the optical frequencies, with the atoms that move in each", "method": {"name": "lattice dynamics at Γ, starting from the crystal as relaxed in revPBE+D3", "program": "our DFT code", "run_in": "revPBE+D3", "as_run": ["Our DFT code calculated the vibrations at Γ by perturbation theory in revPBE+D3, for the relaxed crystal."], "in_general": "The harmonic frequencies at the zone centre of the primitive cell are calculated in the ground state's own method and magnetic order, for a metal or an insulator. They leave out the longitudinal shift, anharmonicity and the rest of the zone, so they can't show that a crystal is stable. Against 15 or more crystals' measurements, r²SCAN's and HSE06's highest frequency was typically 2 or 3% off, more if soft. Our DFT code gives the force constants, or VASP the forces on displaced atoms, from which our own scripts take them. The scripts impose the crystal's symmetry and the acoustic sum rule, and find the modes.", "caveats": ["Our PAW files hold the 4f electrons of Nd in the core, as those of a trivalent ion, so its 4f moments and levels are left out unless a method treats that shell by name."]}, "notes": ["Our DFT code calculated the vibrations at Γ by perturbation theory in revPBE+D3, for the relaxed crystal."], "values": {"lowest_optical_vibration_at_Γ_in_cm⁻¹": 93, "highest_vibration_at_Γ_without_the_longitudinal_shift_in_cm⁻¹": 661}, "structure": {"cell": {"a": 5.57, "b": 7.758, "c": 5.444}, "sites": [["Nd", "4c", 0.0502, 0.25, 0.4875], ["Ga", "4a", 0, 0, 0], ["O", "4c", 0.4797, 0.25, 0.5857], ["O", "8d", 0.2077, 0.5457, 0.7084]], "relaxed_in": "revPBE+D3", "starting_structure": "a measured one from the Crystallography Open Database"}, "notes_on_the_results": {"notes": ["Optical vibrations at Γ in cm⁻¹, each with the element that has the largest share of its kinetic energy: 93 (86% Nd), 100 (93% Nd), 110 (97% Nd), 114 (75% Nd), 115 (75% Nd), 143 (98% Nd), 146 (90% Nd), 156 (99% Nd), 156 (83% Ga), 160 (75% Ga), 166 (92% Nd), 172 (42% Ga), 175 (40% Ga), 177 (51% Ga), 183 (95% Ga), 211 (99% O), 233 (68% Ga), 233 (86% O), 244 (68% Ga), 246 (100% O), 251 (63% O), 256 (54% Ga), 270 (57% O), 278 (70% O), 281 (79% Ga), 284 (59% Ga), 285 (71% Ga), 292 (100% O), 300 (71% Ga), 313 (66% O), 320 (98% O), 339 (81% O), 342 (86% O), 342 (96% O), 350 (97% O), 357 (90% O), 358 (98% O), 376 (87% O), 381 (100% O), 382 (99% O), 386 (100% O), 422 (91% O), 446 (99% O), 452 (100% O), 457 (97% O), 463 (100% O), 509 (100% O), 515 (89% O), 523 (96% O), 526 (97% O), 542 (96% O), 549 (97% O), 557 (97% O), 574 (98% O), 599 (97% O), 636 (100% O), 661 (100% O). In a polar crystal these are the transverse frequencies.", "Each element's frequency in cm⁻¹, if one of its atoms moved in every primitive cell, all in step, with the other atoms held, as a root mean square over sites and directions: Nd 151, Ga 245 and O 419. The root mean square of all the frequencies at Γ, with the three acoustic ones as zero, is 349 cm⁻¹."]}, "run_times": {"this_calculation": ["Our DFT code, revPBE+D3 DFPT Γ-point phonons with their ground state (20 atoms, 36 k-points): 89 s on 16 vCPUs (Intel Xeon)."]}}